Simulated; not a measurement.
{"formula": "MnBrF", "space_group": "P2_1/m", "property": "magnetic ordering temperature, exchange couplings and magnons", "method": {"name": "r²SCAN+U+rVV10 (U = 1.7 eV on Mn) fit to collinear orders' energies, with a classical Monte Carlo", "program": "The DFT code and UppASD 6.0.2", "known_error": "On oxides and fluorides with a U it was mostly too low, and came within a quarter of the measured ordering temperature for 7 of 9 in our first test but only 1 of 11 in a second, where it gave 0.1 to 2 times the measured one, and it was far too high for a ferromagnetic iodide."}, "notes": ["These values belong to the calculated collinear order, which may well not be the real one, and another order would have others.", "The couplings are from the energies of collinear orders, with the relaxed crystal held. 27 runs were made, in cells of up to 24 atoms. The k-meshes have 24 to 80 points.", "The Curie–Weiss temperature is much rougher than an ordering temperature, and can have the wrong sign where couplings compete.", "A coupling's neighbours are the number of such pairs that an atom of its first site has, on average.", "With the same couplings, quantum spins S would have mean-field and Curie–Weiss temperatures (S + 1)/S times as large as these classical ones.", "With a U the couplings and magnons may still be too strong. Classical spins order too low, which can hide that in the temperature.", "The remaining notes are on the crystal's structure and ground state.", "In our tests on five chlorides and bromides, the gap in r²SCAN with a U was up to 1.5 eV too narrow. We have tested no fluoride, whose gap may be several eV too narrow.", "r²SCAN+U+rVV10 can choose the wrong magnetic order, or give one to a crystal that really has none."], "caution": "Some of these results are doubtful; see the notes after them.", "structure": {"cell": {"a": 5.931, "b": 3.627, "c": 6.157, "beta": 111}, "sites": [["Mn", "2e", 0.2357, 0.25, 0.4943], ["Br", "2e", 0.6827, 0.25, 0.7953], ["F", "2e", 0.8545, 0.25, 0.3674]], "relaxed_in": "r²SCAN+U+rVV10 (U = 1.7 eV on Mn)", "starting_structure": "a calculated one from the Alexandria database"}, "values": {"neel_temperature_K": 14, "mean_field_temperature_K": 55, "curie_weiss_temperature_K": -36, "model_keeps_the_order": null, "magnon_bandwidth_meV": null, "mean_spins_with_what_they_induce_μB": {"Mn": 5.0}, "chief_couplings": [{"pair": "Mn–Mn", "distance_Å": 3.35, "neighbours": 2, "spins": "parallel", "J_meV": 0.4}, {"pair": "Mn–Mn", "distance_Å": 3.6, "neighbours": 2, "spins": "opposed", "J_meV": -5.75}, {"pair": "Mn–Mn", "distance_Å": 3.63, "neighbours": 2, "spins": "parallel", "J_meV": 1.0}, {"pair": "Mn–Mn", "distance_Å": 5.93, "neighbours": 2, "spins": "opposed", "J_meV": 0.05}, {"pair": "Mn–Mn", "distance_Å": 6.0, "neighbours": 2, "spins": "parallel", "J_meV": -0.04}, {"pair": "Mn–Mn", "distance_Å": 6.16, "neighbours": 2, "spins": "opposed", "J_meV": -0.06}, {"pair": "Mn–Mn", "distance_Å": 6.16, "neighbours": 2, "spins": "parallel", "J_meV": -0.03}, {"pair": "Mn–Mn", "distance_Å": 6.27, "neighbours": 2, "spins": "opposed", "J_meV": -0.05}, {"pair": "Mn–Mn", "distance_Å": 6.95, "neighbours": 4, "spins": "opposed", "J_meV": -0.03}, {"pair": "Mn–Mn", "distance_Å": 7.25, "neighbours": 2, "spins": "parallel", "J_meV": -0.15}]}, "ground_state": {"method": "r²SCAN+U+rVV10", "program": "dft", "energy_above_hull_meV_per_atom": 55, "magnetic_order": "antiferromagnetic"}, "notes_on_the_results": {"notes": ["They are fitted to E = −Σ J e·e over pairs of unit vectors, so a positive J favours parallel spins. There are 13 couplings, out to 7.3 Å, which take in those of longer bonds. Of the couplings, 3 are too small to tell from none, and taken as none. The fit misses the energies by 0.03 meV per spin, where those energies span 12 meV per spin.", "All of one atom's couplings add up to: Mn +14.1 meV. In such a sum each counts as positive where it favours this order. In the model, parallel spins lie 12 meV per spin above this order, with the structure held.", "Cooled in UppASD, the model ends in another collinear order, 0.01 meV per spin below this order. That gain is 0.2% of the cooled state's energy. In that state the Mn–Mn pairs at 6.00 Å that are parallel in this order have a mean cosine of −1.00, and the Mn–Mn pairs at 6.16 Å that are opposed in this order have a mean cosine of +1.00. The gain is under twice what the fit misses its own energies by, so it doesn't show which state is really lower.", "In a classical Monte Carlo (UppASD) the cooled state orders at 14 K, against 55 K in mean field. That state isn't the collinear order that was calculated, but is nearly level with it and has no net moment either, so its temperatures are taken for the crystal's. In one direction its order has next to no stiffness, since its layers or chains are hardly coupled or since couplings cancel, and a lone layer or chain of such spins never quite orders. So the Monte Carlo's figure is only an estimate: the temperature at which the order spreads across the finite sample that was simulated, or across one of its layers. Whether and where the real crystal orders would depend on its anisotropy and on quantum fluctuations, which are left out."]}, "run_times": {"this_property": ["r²SCAN+U+rVV10 single point, 15 runs (spin-polarised): from 8 s (12 atoms, 40 k-points) to 19 s (12 atoms, 48 k-points) on 4 vCPUs, summing to 3.2 min.", "r²SCAN+U+rVV10 single point, 12 runs (spin-polarised): from 4 s (12 atoms, 48 k-points) to 17 s (24 atoms, 24 k-points) on 16 vCPUs, summing to 1.8 min.", "UppASD, classical Heisenberg Monte Carlo temperature scan with the model's ground state (4 spins and 44 couplings per cell, supercells of some thousands of spins): 26 s on 16 vCPUs (AMD EPYC).", "Together these used 48 vCPU-minutes."]}}